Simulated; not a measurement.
{"film": "amorphous In–Ga oxide (In:Ga = 3:1)", "defect": "one H in an oxygen vacancy", "series": "Single H atoms in oxygen vacancies in amorphous In–Ga oxide (In:Ga = 3:1), from site to site", "method": "Plane-wave PAW DFT in our DFT code, at the one k-point (¼, ¼, ¼) and at the film's own fixed lattice. r²SCAN found the structures, with the middle of a smooth cutoff at 330 eV in the searches and then at 540 eV. HSE06, DD-PBE0 and HISS are single points at those structures, at 510 eV. DD-PBE0 has 1/ε∞ = 0.255 of exact exchange, by the film's calculated ε∞, and HISS is a double range-separated hybrid. An even number of electrons was relaxed without spin, and then tested for a lower magnetic state in r²SCAN, but in the hybrids only at saddles with a narrow gap. \"HSE06, relaxed\" is no single point, but has each structure converged again in HSE06. At each charge DFT relaxed starting structures about the site, and for a full shell that stayed there a learned potential proposed more. The lowest form at the site was taken, which needn't be the lowest in the cell. Where hops were searched, it then settled, step by step, into any lower minimum that it reaches with its electrons kept, either over less than 0.2 eV or, if that minimum is no hop away, by a way no higher than its lowest hop. Values are for the settled form unless they say otherwise. Only forms with the H on metal were searched, and a hydroxyl beside trapped electrons may lie lower. Further electrons count as the defect's if a metal within 4.2 Å of the H has a good share of them, so their trap may be a new bond beside it. Some starts at −1 moved metals or an O by 1 to 3 Å to make room for one, and how fast such a form arises is unknown. The learned potential followed up only the first round of those starts, and only where that gave a new or lower form. A formation energy has the Fermi level at the conduction edge, counts O from ½O₂ and H from ½H₂ at rest, and has Kumagai and Oba's correction for a charge's images. A level (q/q′) is the Fermi level at which those charges tie. Levels are counted from the same method's conduction edge in the perfect cell, with its atoms at rest, so a negative one is in the gap and a positive one in the band. That edge is at Γ, from a 2×2×2 mesh. Electrons that spread over more than a quarter of the atoms are the band's, and give no value. Atoms' shares and charges, lengths and harmonic wavenumbers are r²SCAN's. A free energy adds the ideal gas and three modes for each atom that comes or goes, and no other change in the film's vibrations or edges. To see whether the glass itself had relaxed, each full shell's form was undone, with any missing O put back in the best of up to 25 holes. A form one hop away wasn't, and may include such a gain. It's the end of one of the lowest few hops, and others may end lower. In, Ga and Zn count as bonded to O within 2.65, 2.35 and 2.5 Å, and to H within 2.45, 2.2 and 2.25. A bond to O is broken or made if it passes that by 0.15 Å on both sides. Coordinates are in Å from the O, the vacant site, the H or the middle of two H.", "film's_making": "The film is modelled by 8 cubic, periodic and stoichiometric cells of 180 atoms, with no surface and no hydrogen of their own. A learned potential cooled each from a melt, at 10 K/ps from 1,900 to 700 K, at no pressure. r²SCAN relaxed the cells to zero pressure, though a cube keeps a shear stress of about 1 GPa, and aged them: it put a vacancy (neutral, and +2) or a proton at each O, or a hydride beside each metal atom, relaxed, undid that and relaxed again, and kept any form that was over 0.04 eV lower with no O–O or metal–metal bond. A wider search can still find lower ones. A sputtered or ALD film isn't made so, and its structure may differ.", "known_errors": "At 34 sites r²SCAN's search was repeated with twice the effort and another seed. Of their 60 forms, 49 kept their energy within 0.05 eV. Seven came out lower, by up to 0.4 eV (about 30% of r²SCAN's gap), and four higher, by up to 0.75. Forms in five compositions were relaxed again in cells eight times as large, in r²SCAN at the lower cutoff and with no new search. Some bare vacancies then gave their electrons to the band, and fell by 0.4 to 1.5 eV (30% of r²SCAN's gap or more), so the small cell can hold forms that a film wouldn't. They were all three neutral ones whose filled level lay within 0.3 eV of the conduction edge, three of 13 from there to 0.7, and seven of nine at +1 within 0.6, but none of 13 deeper forms. With electrons kept at the defect, 39 levels moved by 0.05 eV (root mean square; 4% of that gap), and 81 formation energies by 0.06, but 20 others, in which more than five atoms move over 0.5 Å, by 0.18 (15%). At the same structures, 16 r²SCAN levels differed in VASP by 0.04 eV, and 40 formation energies by 0.07 (root mean squares; 3 and 5% of the gap). From each method's conduction edge, 29 levels lay on average 0.57 eV higher in r²SCAN than in the RPA with G₀W₀'s edge, and 0.40 higher in HSE06 (19 and 14% of G₀W₀'s gap). DD-PBE0's and HISS's differed from the RPA's by 2 and 5% of it (root mean squares), though their gaps are 17% wider. Those tests were made before starts that rearrange the film were added at −1. With about twice the starts, that form's energy then stayed within 0.05 eV at 11 of 16 sites, fell at two, by up to 0.7 eV (about half of r²SCAN's gap), and rose at three, by up to 0.5. In cells eight times as large, 20 forms with two electrons trapped beside one H were relaxed again too. Five of the nine whose filled level lay over r²SCAN's conduction edge or within 0.3 eV of it gave them to the band, but none of 11 deeper ones. With their electrons kept, their levels moved by 0.05 eV (root mean square; 3% of r²SCAN's gap). ", "lab_check": "We found no measured thermodynamic level or formation energy of this defect in an amorphous film, so those and their trends with composition are unchecked. In crystalline ZnO, r²SCAN makes H on an O site a shallow donor, as is observed. Five of hydrogen's harmonic wavenumbers in crystalline ZnO and In₂O₃ were 5.3% from measured ones in r²SCAN (root mean square, with the stretches' anharmonicity taken out), which just misses our bar of 5%. This defect's two were 8% low and 5% high. HSE06's gap of amorphous InGaZnO₄ is 21% under measured ones, and DD-PBE0's and HISS's are 8 to 9% over.", "cell": {"atoms": "In54 Ga18 O108", "side_Å": 13.36, "film's_density_g/cm³": 6.51}, "site": "cell 2, site 136 (In3Ga), an O that was chosen at random, apart from its cell's others", "that_O_in_the_perfect_film": {"its_metals_(and_how_many_O_each_has)": "Ga at 1.86 Å (4 O), In at 2.17 Å (5 O), In at 2.21 Å (6 O), In at 2.27 Å (6 O)", "Bader_charge_e": -1.31, "electron's_potential_energy_over_the_mean_at_O_eV": -0.63, "atoms_within_3.5_Å_xyz": "O 0.00 0.00 0.00; Ga 0.65 0.05 -1.74; In -0.58 -2.00 0.60; In -1.95 0.97 -0.35; In 1.28 0.15 1.87; O -0.97 0.80 -2.42; O 1.32 -1.94 1.39; O -2.53 -1.23 -0.37; O 1.83 1.46 -1.75; O -1.79 1.92 1.56; O 1.56 -1.35 -2.42; O -0.51 0.12 3.14; O 1.01 2.24 2.16; O -1.30 3.15 -0.72; O 3.26 0.37 1.17"}, "cell's_gap_eV": {"r²SCAN": 1.31, "HSE06": 2.28, "DD-PBE0": 3.02, "HISS": 3.21, "HSE06, relaxed": 2.39}, "calculated_static_permittivity_in_the_correction": 15.0, "charges": [{"charge": "+1", "starting_structures": "28", "hydrogen_is": "H on metal", "hydrogen": [{"nearest_O_Å": 2.695, "its_metals": "In at 1.96 Å (5 O), In at 2.05 Å (5 O), In at 2.25 Å (5 O)", "Bader_charge_e": -0.48}], "from_the_chosen_site_Å": 0.41, "film's_change": {"furthest_move": "O by 1.07 Å", "move_over_0.5_Å": "2 O, 2 Ga and 2 In", "bonds_broken": "3 In–O and 1 Ga–O", "bonds_made": "4 In–O and 2 Ga–O"}, "atoms_within_3.5_Å_xyz": "H 0.00 0.00 0.00; In 1.27 0.08 1.50; In -0.32 -2.03 -0.01; In -1.90 0.84 -0.85; O -1.80 1.68 1.10; O 1.05 -1.64 -1.91; O -2.28 -1.30 -0.81; O 1.67 -2.07 0.73; O -0.39 0.06 2.89; O 0.79 2.26 1.74; O -0.96 0.56 -2.92; O 1.76 1.08 -2.41; O -1.56 -2.25 1.71; Ga 0.73 -0.34 -3.15; O -1.15 2.92 -1.12; O 3.21 0.38 0.82", "H's_wavenumbers_cm⁻¹": [1123, 989, 716], "formation_energy_eV": {"r²SCAN": 3.2, "HSE06": 3.19, "DD-PBE0": 3.53, "HISS": 3.93, "HSE06, relaxed": 3.22}, "of_which_the_images'_correction_in_r²SCAN_eV": 0.08, "to_add_for_a_free_energy_eV": {"note": "Those two gases can't be in equilibrium together. In H₂, water sets a far lower potential for O, which wasn't calculated."}}, {"charge": "0", "starting_structures": "10, of which 9 gave electrons to the conduction band", "hydrogen_is": "H on metal", "hydrogen": [{"nearest_O_Å": 2.355, "its_metals": "In at 1.83 Å (6 O), Ga at 2.02 Å (4 O), In at 2.34 Å (5 O)", "Bader_charge_e": -0.46}], "trapped_electrons": {"of_the_highest_filled_level": "In with 4 O has 16% (and gains 0.26 e), In with 5 O has 11% (and gains 0.23 e)", "closest_of_those_metals": "In–In at 3.27 Å, against 3.80 in the perfect film"}, "from_the_chosen_site_Å": 0.61, "film's_change": {"furthest_move": "O by 1.58 Å", "move_over_0.5_Å": "3 O and 1 In", "bonds_broken": "3 In–O", "bonds_made": "4 In–O and 1 Ga–O"}, "trapped_electrons'_Kohn–Sham_level_eV": {"r²SCAN": 0.12, "HSE06": -0.24, "DD-PBE0": -0.9, "HISS": -0.64, "HSE06, relaxed": -0.49}, "formation_energy_eV": {"r²SCAN": 4.44, "HSE06": 4.37, "DD-PBE0": 4.41, "HISS": 4.91, "HSE06, relaxed": 4.38}}, {"charge": "−1", "starting_structures": "115, of which 70 gave electrons to the conduction band, 3 went to another place or bonding and 2 trapped their charge elsewhere in the film", "hydrogen_is": "H on metal", "hydrogen": [{"nearest_O_Å": 2.354, "its_metals": "In at 1.77 Å (6 O), In at 2.37 Å (5 O)", "Bader_charge_e": -0.43}], "trapped_electrons": {"of_the_highest_filled_level": "In with 4 O has 18% (and gains 0.50 e), In with 5 O has 15% (and gains 0.48 e)", "closest_of_those_metals": "In–In at 2.96 Å, against 3.80 in the perfect film"}, "from_the_chosen_site_Å": 0.68, "film's_change": {"furthest_move": "O by 1.74 Å", "move_over_0.5_Å": "3 O and 1 In", "bonds_broken": "3 In–O", "bonds_made": "5 In–O and 1 Ga–O"}, "atoms_within_3.5_Å_xyz": "H 0.00 0.00 0.00; In -1.64 0.58 -0.30; Ga 1.16 -0.57 -1.81; O 1.73 -1.57 -0.31; In 1.75 -0.40 1.55; O -0.42 0.21 -2.55; O -1.19 1.67 1.70; O -0.03 -0.41 2.86; O -0.94 2.74 -0.82; O 1.65 1.67 1.90; O -2.38 -1.57 -1.04; O 2.25 0.94 -1.85; Ga -1.88 0.26 2.82; In 0.44 2.21 -2.63; O -1.12 -2.82 1.70; O -3.11 -0.27 1.53", "H's_wavenumbers_cm⁻¹": [1633, 790, 513], "trapped_electrons'_Kohn–Sham_level_eV": {"r²SCAN": -0.03, "HSE06": -0.49, "DD-PBE0": -1.16, "HISS": -0.91, "HSE06, relaxed": -0.73}, "formation_energy_eV": {"r²SCAN": 4.75, "HSE06": 4.4, "DD-PBE0": 4.11, "HISS": 4.51, "HSE06, relaxed": 4.33}, "of_which_the_images'_correction_in_r²SCAN_eV": 0.08, "to_add_for_a_free_energy_eV": {"note": "Those two gases can't be in equilibrium together. In H₂, water sets a far lower potential for O, which wasn't calculated."}}], "level_(+1/−1)_from_the_conduction_edge_eV": {"r²SCAN": 0.78, "HSE06": 0.6, "DD-PBE0": 0.29, "HISS": 0.29, "HSE06, relaxed": 0.55}, "stable_charge_at_the_conduction_edge,_before_any_hop": {"r²SCAN": "+1", "HSE06": "+1", "DD-PBE0": "+1", "HISS": "+1", "HSE06, relaxed": "+1"}, "those_methods_agree_on_it": true, "formation_energy_of_this_site's_vacancy_with_no_H,_before_any_settling_elsewhere,_by_charge_eV": {"+2": {"r²SCAN": 3.16, "HSE06": 3.16, "DD-PBE0": 3.82, "HISS": 4.11, "HSE06, relaxed": 3.25}, "0": {"r²SCAN": 4.01, "HSE06": 3.77, "DD-PBE0": 3.8, "HISS": 4.22, "HSE06, relaxed": 3.78}}, "energy_of_filling_it_from_H₂,_for_each_H,_with_electrons_at_the_conduction_edge_eV": {"from charge 0 to +1": {"r²SCAN": -0.81, "HSE06": -0.58, "DD-PBE0": -0.27, "HISS": -0.29, "HSE06, relaxed": -0.56}, "from charge +2 to +1": {"r²SCAN": 0.04, "HSE06": 0.03, "DD-PBE0": -0.29, "HISS": -0.18, "HSE06, relaxed": -0.02}}, "notes": ["At charge 0, in r²SCAN, HSE06 and relaxed HSE06, the highest filled level lies over the conduction edge or within 0.6 eV of it, so in a larger cell the band may take its electrons.", "At charge −1, in r²SCAN, the highest filled level lies over the conduction edge or within 0.3 eV of it, so in a larger cell the band may take its electrons.", "At charge −1, a start in which the vacancy or its H went to another place or bonding lay 0.3 eV lower in the search."], "note_on_the_runs": "A run of rough relaxations has up to four, with the time of all and the steps of the longest.", "run_times": ["rough r²SCAN relaxations of a search, in our DFT code, 19 runs (180 atoms): 44 to 690 s each on 8 vCPUs (AMD EPYC, Intel Xeon).", "relaxations with a learned potential, and not DFT, 2 runs (180 atoms): 7 to 11 s each on one shared H100.", "rough r²SCAN relaxations of a search, in our DFT code, 63 runs (180 atoms): 171 to 2,464 s each on 4 vCPUs (AMD EPYC, AMD EPYC 9755, Intel Xeon).", "r²SCAN relaxation and single point, in our DFT code, 5 runs (180 atoms): 233 to 545 s each on 8 vCPUs (AMD EPYC, AMD EPYC 9755).", "single points in HSE06, DD-PBE0, HISS, with the search for lower states, in our DFT code, 4 runs (180 atoms): 43 to 153 s each on one H100.", "HSE06 relaxation and single point, in our DFT code, 4 runs (180 atoms): 25 to 67 s each on one H100.", "r²SCAN force constants by finite differences, in our DFT code, 3 runs (180 atoms): 187 to 642 s each on 8 vCPUs (AMD EPYC, AMD EPYC 9755, Intel Xeon).", "the molecule O₂ in each method, in our DFT code (2 atoms): 43 s on one H200.", "the molecule H₂ in each method, in our DFT code (2 atoms): 44 s on one H200.", "single points in HSE06, DD-PBE0, HISS, with the search for lower states, in our DFT code (180 atoms): 1,654 s on 16 vCPUs (Intel Xeon).", "HSE06 relaxation and single point, in our DFT code (180 atoms): 451 s on 16 vCPUs (AMD EPYC).", "single points in r²SCAN, HSE06, DD-PBE0, HISS, with the search for lower states, in our DFT code (180 atoms): 11,593 s on 32 vCPUs (Intel Xeon).", "single points in HSE06, with the search for lower states, in our DFT code (180 atoms): 43 s on one H100."]}